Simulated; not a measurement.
{"formula": "MnGa2S4", "space_group": "C2/c", "property": "magnetic ground state among collinear orders", "method": {"name": "r²SCAN", "program": "dft", "known_error": "On insulators without a U in our tests, it told rightly whether a magnet has a net moment or is an antiferromagnet in 124 of 135, missed measured ordered moments by 0.4 μB on average, and gave an order to 9 of 22 that really have none. Its competing phases and elements may have used one too. Put on one zero, their energies agreed within 0.13 meV per atom in nine of ten, but about one magnetic run in fifty ended in another state."}, "notes": ["The moments are spins alone, and a site's is that within a sphere whose radius is about 0.4 of its atom's shortest bond.", "A label such as Mn1 counts that element's sites, in the structure's order.", "A real form can lie above another if it is made at high pressure or temperature. DFT can also misrank two forms, as r²SCAN puts rutile above anatase, and hcp Co above bcc."], "caution": "Some of these results are doubtful; see the notes after them.", "values": {"magnetic_order": "antiferromagnetic", "kind_of_order_is_decided_in_this_method": true, "net_moment_μB_per_formula_unit": 0.0, "site_moments_μB": {"Mn1": [4.32, -4.32], "Mn2": [4.36, -4.36], "Mn3": [4.34, -4.34]}, "list_of_orders": [{"order": "the ground state's order (spins opposed in none of the Mn1–Mn3 pairs at 3.74 Å, all of the Mn1–Mn1 pairs at 3.77 Å, all of the Mn2–Mn3 pairs at 3.77 Å and none of the Mn2–Mn2 pairs at 6.37 Å)", "energy_meV_per_magnetic_atom": -15.8}, {"order": "spins opposed in none of the Mn1–Mn3 pairs at 3.74 Å, all of the Mn1–Mn1 pairs at 3.77 Å, all of the Mn2–Mn3 pairs at 3.77 Å and half of the Mn2–Mn2 pairs at 6.37 Å", "energy_meV_per_magnetic_atom": -14.2}, {"order": "spins opposed in all of the Mn1–Mn3 pairs at 3.74 Å, none of the Mn1–Mn1 pairs at 3.77 Å, all of the Mn2–Mn3 pairs at 3.77 Å and none of the Mn2–Mn2 pairs at 6.37 Å", "energy_meV_per_magnetic_atom": -14.1}, {"order": "parallel spins", "energy_meV_per_magnetic_atom": 0}]}, "structure": {"cell": {"a": 12.857, "b": 22.582, "c": 6.398, "beta": 108.42}, "sites": [["Mn", "4e", 0, 0.0442, 0.25], ["Mn", "4e", 0, 0.2184, 0.25], ["Mn", "4e", 0, 0.8703, 0.25], ["Ga", "8f", 0.186, 0.2992, 0.8545], ["Ga", "8f", 0.2101, 0.3744, 0.3834], ["Ga", "8f", 0.2145, 0.4596, 0.8849], ["S", "8f", 0.106, 0.0441, 0.9803], ["S", "8f", 0.1077, 0.1325, 0.4813], ["S", "8f", 0.117, 0.3014, 0.4882], ["S", "8f", 0.1293, 0.3819, 1.0024], ["S", "8f", 0.1278, 0.2165, 0.9965], ["S", "8f", 0.138, 0.4592, 0.5021]], "relaxed_in": "r²SCAN", "starting_structure": "a measured one from the Crystallography Open Database"}, "ground_state": {"method": "r²SCAN", "program": "dft", "energy_above_hull_meV_per_atom": 14}, "notes_on_the_results": {"notes": ["By their coarse meshes of k-points, the list's energies can be several meV off.", "The crystal lies 14 meV per atom above another structure of this formula, one from the Materials Project in space group I-4.", "Spins are parallel out to 3.74 Å, and opposed in all of the Mn1–Mn1 pairs at 3.77 Å and in all of the Mn2–Mn3 pairs at 3.77 Å. The spins form (010) layers 1.4 to 2.0 Å apart, two up and two down.", "This is the lowest state found from 46 collinear starts. The list's distances and energies, per Mn, are from rougher runs with fewer k-points, on the structure relaxed from parallel spins. With the full k-points, and relaxed only where that promised a gain, this state lies 15.7 meV per Mn below parallel spins. Relaxing this order promised next to no gain, so its structure is the one to which the parallel start relaxed. The list leaves out further states, from −14.0 up.", "Without a U, the gap in r²SCAN of a compound with moments on an open d shell can be several times too narrow."]}}